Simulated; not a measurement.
{"formula": "W(PO4)2", "space_group": "P-3m1", "property": "orbital make-up of the electronic states", "method": {"name": "r²SCAN+rVV10, with Löwdin's projections of the states", "program": "our DFT code", "known_error": "In our tests on 61 crystals, our DFT code and VASP agreed within 0.05 eV on a centre and 1 point on a share nine times in ten, but another choice of orbitals often changes a share by 10 to 60% of itself, and typically moves a centre by 0.1 eV, or by 0.3 for an early metal's d and 0.7 for a metal's p."}, "notes": ["Our DFT code projects the states on free atoms' orbitals, made orthogonal by Löwdin's method, and our own script averages over energy, so counts and shares are approximate.", "A shell's centre is the mean energy of the middle 80% of its filled states, over all its element's atoms, and its marks are the means around their 10% and 90% points. Its count includes its share of the bonds, so a formally empty shell has one too.", "What a shell has below the lowest energy that is counted, as in the 2s bands of N, O and F, is left out, so its count can be short.", "Energies are from the valence-band top, and states are counted down to −12 eV. A shell may have gaps between its marks, so its centre is a mean and needn't be a level. Weight in a distant band can pull a mark far out, and the centre too.", "The shares of the highest filled and the lowest empty state are means over any states that are degenerate with them. Those within 0.3 eV can differ, since a flatter band nearby can outweigh that state.", "The rest of the states lies in shells that aren't named, such as most elements' outer s, or in no orbital, as between the atoms. Most metals' empty p shells aren't projected on, so their neighbours' counts and shares take in part of that weight.", "These states are calculated without spin–orbit coupling, which would split W 5d.", "The remaining notes are on the crystal's structure and ground state.", "The gap in r²SCAN+rVV10 is typically 20 to 30% too narrow, by our tests."], "values": {"filled_shells": {"W 5d": {"electrons_per_atom": 3.1, "centre_eV": -5.81, "lower_mark_eV": -9.7, "upper_mark_eV": -2.7}, "P 3p": {"electrons_per_atom": 1.1, "centre_eV": -5.42, "lower_mark_eV": -8.8, "upper_mark_eV": -1.3}, "O 2p": {"electrons_per_atom": 4.9, "centre_eV": -3.26, "lower_mark_eV": -7.7, "upper_mark_eV": -0.4}}, "shares_within_0.3_eV_of_the_valence_band_top_percent": {"O 2p": 95, "P 3p": 2, "W 5d": 1, "the rest": 2}, "shares_within_0.3_eV_of_the_conduction_band_bottom_percent": {"W 5d": 65, "O 2p": 22, "P 3p": 7, "the rest": 6}, "shares_of_the_highest_filled_state_percent": {"O 2p": 95, "P 3p": 2, "the rest": 2}, "shares_of_the_lowest_empty_state_percent": {"W 5d": 66, "O 2p": 19, "P 3p": 9, "the rest": 6}}, "structure": {"cell": {"a": 5.133, "c": 5.666}, "sites": [["W", "1a", 0, 0, 0], ["P", "2d", "1/3", "2/3", 0.3074], ["O", "2d", "1/3", "2/3", 0.5649], ["O", "6i", 0.1738, 0.8262, 0.1908]], "relaxed_in": "r²SCAN+rVV10", "starting_structure": "a calculated one from the Alexandria database"}, "ground_state": {"method": "r²SCAN+rVV10", "program": "our DFT code", "energy_above_hull_meV_per_atom": 49, "magnetic_order": "none"}, "notes_on_the_results": {"notes": ["The remaining notes are on the crystal's structure and ground state.", "The crystal lies 49 meV per atom above another structure of this formula, one from the Materials Project in space group C2/m."]}, "run_times": {"this_property": ["Our DFT code, r²SCAN+rVV10 single point with density of states (11 atoms, 180 k-points, 1,690-point k-mesh for the density of states): 12 s on 16 vCPUs (Intel Xeon)."]}}